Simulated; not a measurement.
{"material": "In(101) on SnO₂(110) (rutile structure)", "family": "metal films on ceramics with which they would react", "design": {"metal": "In(101)", "substrate": "SnO2(110)"}, "interface": "In(101) on SnO₂(110) (rutile structure)", "metal_structure": "body-centred tetragonal", "model": "A clean film on a clean face, at 0 K. It is strained to a common cell with at least six of its atoms to a layer, and never to a smaller one or a multiple of that, even where the two lattices match, so it usually meets the face at many different sites. The work of adhesion is the work to part them, or twice the metal's surface energy if that is less. The contact angle follows from it by the Young–Dupré equation.", "method": "r²SCAN+rVV10 with PAW at 450 eV, in the DFT code. The learned potential PET-MAD searched for the face's reconstruction and the film's placing, and DFT relaxed the lowest that it found, with the ceramic's lower half held and the film's outer layers rigid. There is no dipole correction. Each material's crystal and surface energy, and an insulator's band edges, were calculated once beforehand, and aren't among this design's timed runs.", "check_against_measurements": {"summary": "This method failed its check. On 45 pairs that would react, changes in the work of adhesion were 1.3 J/m² from those of liquid drops, mostly read at second hand, where 0.45 was allowed and predicting none gives 0.94. Under half of the large changes had the right sign. The drops' works were divided by 0.78, for temperature. A real drop lies on the products of its reaction, while this film lies on the unreacted crystal. The angle was not scored, and the height and any barrier are unchecked.", "properties": {}}, "warnings": ["A barrier below about 1 eV may be no barrier at all, since r²SCAN's Fermi level stops near its own conduction edge, which lies up to 0.8 eV below HSE06's."], "caution": "Some of these results are doubtful; see the notes after them.", "work_of_adhesion_J_per_m2": 1.03, "work_to_part_J_per_m2": 1.2, "work_to_part_before_sides_relax_J_per_m2": 1.84, "work_to_part_by_PET_MAD_J_per_m2": 0.9, "given_back_as_sides_relax_J_per_m2": {"film": 0.28, "ceramic": 0.36}, "contact_angle_degrees": 0, "metal_surface_energy_J_per_m2": 0.52, "ceramic_surface_energy_mean_of_both_faces_J_per_m2": 1.61, "first_layer_above_highest_ceramic_atom_angstrom": 2.02, "first_layer_to_nearest_ceramic_atom": {"In–O": {"least_angstrom": 2.15, "mean_angstrom": 2.91, "film_atoms": 11, "film_atoms_near_the_least": 5, "near_means_within_angstrom": 0.35}, "In–Sn": {"least_angstrom": 2.94, "mean_angstrom": 3.56, "film_atoms": 11, "film_atoms_near_the_least": 4, "near_means_within_angstrom": 0.35}}, "in_the_top_angstrom_of_a_cell_of_the_bare_face": "1 O", "area_angstrom2": 107.3, "film_principal_strains": [0.0563, -0.0278], "angle_as_laid_between_film_shortest_in_plane_bond_and_face_shortest_repeat_degrees": 50.2, "k_mesh": [3, 2, 1], "electron_barrier_with_HSE06_edges_eV": -0.31, "ceramic_HSE06_gap_on_its_mesh_eV": 2.92, "barrier_range_over_the_middle_atoms_eV": 0.78, "barrier_definition": "The bulk's HSE06 conduction edge, lined up on the electrostatic potential at the slab's middle atoms, less the slab's r²SCAN+rVV10 Fermi level. The range is the span of those atoms' line-ups. That span is between single sites of a thin, relaxed slab, and isn't the mean's error. In 173 test designs the innermost atoms alone moved the mean by at most about 0.25 eV.", "bulk_HSE06_and_r2SCAN_edges_seconds_on_16_CPUs": 33, "structure_relaxed_by_PET_MAD": {"cell_angstrom": [[-6.712, -6.395, 0.0], [6.712, -9.592, 0.0], [0.0, 0.0, 30.726]], "elements": ["O", "O", "O", "O", "O", "Sn", "Sn", "Sn", "Sn", "Sn", "Sn", "Sn", "Sn", "Sn", "Sn", "O", "O", "O", "O", "O", "O", "O", "O", "O", "O", "O", "O", "O", "O", "O", "O", "O", "O", "O", "O", "Sn", "Sn", "Sn", "Sn", "Sn", "Sn", "Sn", "Sn", "Sn", "Sn", "O", "O", "O", "O", "O", "O", "O", "O", "O", "O", "O", "O", "O", "O", "O", "O", "O", "O", "O", "O", "Sn", "Sn", "Sn", "Sn", "Sn", "Sn", "Sn", "Sn", "Sn", "Sn", "O", "O", "O", "O", "O", "O", "O", "O", "O", "O", "O", "O", "O", "O", "O", "In", "In", "In", "In", "In", "In", "In", "In", "In", "In", "In", "In", "In", "In", "In", "In", "In", "In", "In", "In", "In", "In", "In", "In", "In", "In", "In", "In", "In", "In", "In", "In", "In", "In", "In", "In", "In", "In", "In", "In", "In", "In", "In", "In"], "positions_angstrom": [[3.355, -6.395, 5.5], [-3.357, -9.592, 5.5], [-3.357, -6.395, 5.5], [3.355, -12.79, 5.5], [3.355, -9.592, 5.5], [-0.0, -12.79, 6.886], [-0.0, -9.592, 6.886], [-0.0, -6.395, 6.886], [-0.0, -3.198, 6.886], [-0.0, -0.0, 6.886], [3.356, -4.796, 6.672], [-3.356, -7.994, 6.672], [-3.356, -4.796, 6.672], [3.356, -11.191, 6.672], [3.356, -7.994, 6.672], [1.244, -4.796, 6.657], [-5.468, -7.994, 6.657], [1.244, -14.389, 6.657], [1.244, -11.191, 6.657], [1.244, -7.994, 6.657], [-1.244, -11.191, 6.657], [-1.244, -7.994, 6.657], [-1.244, -4.796, 6.657], [-1.244, -1.599, 6.657], [5.467, -7.994, 6.657], [3.356, -6.395, 8.12], [-3.355, -9.592, 8.12], [-3.355, -6.395, 8.12], [-3.355, -3.198, 8.12], [3.356, -9.592, 8.12], [-0.0, -12.79, 8.879], [-0.0, -9.592, 8.879], [-0.0, -6.395, 8.879], [-0.0, -3.197, 8.879], [6.712, -9.592, 8.879], [3.356, -6.395, 10.178], [-3.356, -9.592, 10.178], [-3.356, -6.395, 10.178], [-3.356, -3.197, 10.178], [3.356, -9.592, 10.178], [-0.0, -11.191, 10.178], [-0.0, -7.994, 10.178], [-0.0, -4.796, 10.178], [-0.0, -1.599, 10.178], [0.0, -14.388, 10.178], [-2.052, -11.191, 10.178], [-2.052, -7.994, 10.178], [-2.052, -4.796, 10.178], [4.66, -11.191, 10.178], [4.66, -7.994, 10.178], [2.052, -4.796, 10.178], [-4.66, -7.994, 10.178], [-4.66, -4.796, 10.178], [2.052, -11.191, 10.178], [2.052, -7.994, 10.178], [-0.009, -12.769, 11.537], [-0.022, -9.592, 11.446], [-0.004, -6.412, 11.533], [-0.001, -3.202, 11.508], [-0.006, 0.001, 11.499], [3.371, -6.383, 12.259], [-3.312, -9.6, 12.256], [-3.305, -6.41, 12.247], [3.352, -12.78, 12.239], [3.361, -9.586, 12.234], [0.035, -12.786, 13.607], [0.007, -9.591, 13.414], [0.016, -6.395, 13.594], [0.014, -3.194, 13.558], [6.723, -9.588, 13.543], [3.369, -4.793, 13.584], [-3.35, -7.999, 13.556], [-3.344, -4.797, 13.531], [3.374, -11.182, 13.536], [3.378, -8.0, 13.542], [1.326, -4.789, 13.563], [-5.392, -7.982, 13.532], [1.327, -14.4, 13.512], [1.311, -11.122, 13.585], [1.313, -8.055, 13.599], [-1.276, -11.136, 13.706], [-1.28, -8.051, 13.687], [-1.296, -4.793, 13.597], [-1.292, -1.59, 13.552], [5.425, -7.983, 13.583], [3.362, -6.424, 14.881], [-3.375, -9.578, 14.901], [-3.361, -6.388, 14.869], [3.324, -12.783, 14.842], [3.394, -9.601, 14.856], [3.758, -12.826, 16.945], [4.122, -15.862, 16.867], [0.371, -12.483, 16.544], [0.045, -15.736, 16.607], [0.076, -18.965, 16.545], [7.101, -16.406, 16.494], [-2.523, -9.367, 16.878], [-2.546, -13.096, 16.883], [-3.054, -16.142, 16.989], [2.021, -20.838, 17.918], [0.529, -9.634, 17.419], [3.607, -15.96, 19.93], [3.372, -19.302, 20.063], [1.557, -13.999, 18.881], [0.948, -17.502, 19.111], [-0.146, -21.085, 19.889], [-0.405, -8.243, 19.925], [-0.684, -11.886, 19.773], [-1.232, -15.358, 19.855], [4.607, -12.297, 19.908], [-3.719, -13.376, 19.956], [2.241, -10.304, 19.924], [5.07, -14.368, 22.526], [4.459, -17.856, 22.526], [2.629, -12.333, 22.526], [2.019, -15.822, 22.526], [1.409, -19.31, 22.526], [0.798, -6.81, 22.526], [0.188, -10.299, 22.526], [-0.422, -13.787, 22.526], [-1.032, -17.275, 22.526], [-2.863, -11.752, 22.526], [-3.473, -15.24, 22.526], [3.12, -14.334, 25.226], [2.51, -17.822, 25.226], [0.68, -12.3, 25.226], [0.07, -15.788, 25.226], [-0.54, -19.276, 25.226], [5.561, -16.369, 25.226], [-1.761, -10.265, 25.226], [-2.371, -13.753, 25.226], [3.731, -10.846, 25.226], [1.9, -21.311, 25.226], [1.29, -8.812, 25.226]]}, "structure_relaxed_by_DFT": {"cell_angstrom": [[-6.712, -6.395, 0.0], [6.712, -9.592, 0.0], [0.0, 0.0, 30.726]], "elements": ["O", "O", "O", "O", "O", "Sn", "Sn", "Sn", "Sn", "Sn", "Sn", "Sn", "Sn", "Sn", "Sn", "O", "O", "O", "O", "O", "O", "O", "O", "O", "O", "O", "O", "O", "O", "O", "O", "O", "O", "O", "O", "Sn", "Sn", "Sn", "Sn", "Sn", "Sn", "Sn", "Sn", "Sn", "Sn", "O", "O", "O", "O", "O", "O", "O", "O", "O", "O", "O", "O", "O", "O", "O", "O", "O", "O", "O", "O", "Sn", "Sn", "Sn", "Sn", "Sn", "Sn", "Sn", "Sn", "Sn", "Sn", "O", "O", "O", "O", "O", "O", "O", "O", "O", "O", "O", "O", "O", "O", "O", "In", "In", "In", "In", "In", "In", "In", "In", "In", "In", "In", "In", "In", "In", "In", "In", "In", "In", "In", "In", "In", "In", "In", "In", "In", "In", "In", "In", "In", "In", "In", "In", "In", "In", "In", "In", "In", "In", "In", "In", "In", "In", "In", "In"], "positions_angstrom": [[3.355, -6.395, 5.5], [-3.357, -9.592, 5.5], [-3.357, -6.395, 5.5], [3.355, -12.79, 5.5], [3.355, -9.592, 5.5], [-0.0, -12.79, 6.886], [-0.0, -9.592, 6.886], [-0.0, -6.395, 6.886], [-0.0, -3.198, 6.886], [-0.0, -0.0, 6.886], [3.356, -4.796, 6.672], [-3.356, -7.994, 6.672], [-3.356, -4.796, 6.672], [3.356, -11.191, 6.672], [3.356, -7.994, 6.672], [1.244, -4.796, 6.657], [-5.468, -7.994, 6.657], [1.244, -14.389, 6.657], [1.244, -11.191, 6.657], [1.244, -7.994, 6.657], [-1.244, -11.191, 6.657], [-1.244, -7.994, 6.657], [-1.244, -4.796, 6.657], [-1.244, -1.599, 6.657], [5.467, -7.994, 6.657], [3.356, -6.395, 8.12], [-3.355, -9.592, 8.12], [-3.355, -6.395, 8.12], [-3.355, -3.198, 8.12], [3.356, -9.592, 8.12], [-0.0, -12.79, 8.879], [-0.0, -9.592, 8.879], [-0.0, -6.395, 8.879], [-0.0, -3.197, 8.879], [6.712, -9.592, 8.879], [3.356, -6.395, 10.178], [-3.356, -9.592, 10.178], [-3.356, -6.395, 10.178], [-3.356, -3.197, 10.178], [3.356, -9.592, 10.178], [0.0, -11.191, 10.178], [0.0, -7.994, 10.178], [0.0, -4.796, 10.178], [0.0, -1.599, 10.178], [0.0, -14.388, 10.178], [-2.052, -11.191, 10.178], [-2.052, -7.994, 10.178], [-2.052, -4.796, 10.178], [4.66, -11.191, 10.178], [4.66, -7.994, 10.178], [2.052, -4.796, 10.178], [-4.66, -7.994, 10.178], [-4.66, -4.796, 10.178], [2.052, -11.191, 10.178], [2.052, -7.994, 10.178], [-0.013, -12.775, 11.524], [-0.026, -9.592, 11.445], [-0.01, -6.41, 11.518], [-0.007, -3.196, 11.496], [-0.012, 0.0, 11.489], [3.368, -6.387, 12.245], [-3.332, -9.595, 12.242], [-3.324, -6.411, 12.233], [3.339, -12.78, 12.226], [3.361, -9.586, 12.22], [0.018, -12.787, 13.604], [-0.01, -9.591, 13.423], [-0.001, -6.389, 13.588], [-0.004, -3.195, 13.552], [6.704, -9.589, 13.537], [3.348, -4.792, 13.573], [-3.368, -7.998, 13.554], [-3.364, -4.799, 13.524], [3.352, -11.18, 13.529], [3.357, -8.001, 13.537], [1.314, -4.782, 13.533], [-5.409, -7.977, 13.553], [1.31, -14.412, 13.521], [1.296, -11.124, 13.559], [1.299, -8.054, 13.568], [-1.301, -11.139, 13.681], [-1.303, -8.05, 13.664], [-1.322, -4.786, 13.571], [-1.313, -1.588, 13.571], [5.405, -7.994, 13.6], [3.328, -6.421, 14.868], [-3.392, -9.579, 14.89], [-3.375, -6.386, 14.859], [3.284, -12.783, 14.825], [3.36, -9.601, 14.842], [3.77, -12.8, 16.916], [4.133, -15.824, 16.853], [0.347, -12.457, 16.548], [0.066, -15.711, 16.712], [0.08, -18.983, 16.542], [7.097, -16.379, 16.476], [-2.479, -9.366, 16.843], [-2.569, -13.082, 16.871], [-2.997, -16.154, 16.971], [2.019, -20.832, 17.933], [0.643, -9.595, 17.331], [3.551, -15.994, 19.918], [3.482, -19.354, 20.046], [1.619, -13.905, 18.905], [0.934, -17.636, 19.178], [-0.175, -21.072, 19.89], [-0.4, -8.212, 19.868], [-0.675, -11.866, 19.789], [-1.167, -15.344, 19.859], [4.563, -12.295, 19.949], [-3.679, -13.374, 19.95], [2.229, -10.275, 19.918], [5.079, -14.371, 22.523], [4.469, -17.86, 22.523], [2.638, -12.337, 22.523], [2.028, -15.825, 22.523], [1.418, -19.313, 22.523], [0.808, -6.814, 22.523], [0.198, -10.302, 22.523], [-0.413, -13.79, 22.523], [-1.023, -17.278, 22.523], [-2.853, -11.755, 22.523], [-3.463, -15.244, 22.523], [3.13, -14.338, 25.222], [2.52, -17.826, 25.222], [0.689, -12.303, 25.222], [0.079, -15.791, 25.222], [-0.531, -19.279, 25.222], [5.57, -16.372, 25.222], [-1.752, -10.268, 25.222], [-2.362, -13.756, 25.222], [3.74, -10.85, 25.222], [1.91, -21.314, 25.222], [1.299, -8.815, 25.222]]}, "work_of_adhesion_is_capped": "The calculated work to part is larger than the metal's own work of cohesion, so the work of adhesion is the latter. The work to part is the interface's, and a margin of under about 0.1 J/m² doesn't settle which would break first.", "notes_on_the_results": {"known_limit": "The size of a negative barrier is unsure. Such a value says only that this method finds no barrier, with r²SCAN+rVV10's Fermi level above even HSE06's bulk conduction edge. Electrons can then enter the ceramic and bend its bands over 1 to 3 nm, so the value depends on the depth at which it's read, which here is the middle of a thin slab. On TiO₂ and titanates, and less so on NaTaO₃ and WO₃, a negative value may come more from the line-up than from bending, as it depends on which atoms place the edge. Which atoms place the edge correctly wasn't established.", "warnings": ["The first layer's atoms have moved sideways against one another by 1.1 Å in rms, so that layer has turned or rearranged under the rest of the film, and the results are for that structure. In PET-MAD this placing takes 0.90 J/m² to part, against a median of 0.89 for all 16.", "By PET-MAD's energies of known phases, these two would react, by 0.15 eV an atom. This is their contact before any new phase has grown."]}, "run_times": ["search of a film's placings with PET-MAD (134 atoms): 208 s on 16 vCPUs (AMD EPYC).", "r²SCAN+rVV10 relaxation of a slab, 5 runs (44 to 134 atoms): 49 to 447 s each on 16 vCPUs (AMD EPYC, Intel Xeon).", "r²SCAN+rVV10 levels of a slab (134 atoms): 122 s on 16 vCPUs (Intel Xeon)."]}